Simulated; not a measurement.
{"step": "HCHO* → CH2* + O*", "covered_by": "F*, 12 in the cell, or 11.9 a nm²", "face": "Rh(111)", "about": "Part of a network of reactions for the thermal atomic layer deposition of Rh on itself. The slab was cut from the crystal at rev-vdW-DF2's lattice (a = 3.811 Å), and is 6.6 Å thick, with its lowest 50% of atoms held. In rev-vdW-DF2's tests of this slab with Cl, CO and an adatom, a finer k-mesh than the energies' moved an energy of adsorption by up to 0.01 eV (0.6%), a wider cell (where the site was the same) by 0.04 eV (2.1%), and more held layers by 0.06 eV (3.0%), where the percentages are of those energies' mean size. The clean slab has no moment in rev-vdW-DF2, but r²SCAN+rVV10 has a magnetic state that is 3 meV an atom lower, which isn't used.", "method": "Plane-wave PAW DFT in our DFT code. rev-vdW-DF2 made the structures and vibrations, from starts that learned potentials proposed, and r²SCAN+rVV10, optB88-vdW and RPBE are single points on those structures. optB88-vdW is close kin to rev-vdW-DF2, so their agreement shows little. RPBE has no dispersion, so it binds large fragments too weakly, to the slab and to each other. A star marks what is adsorbed. Energies are electronic, with no zero-point energy unless they say so. PET-MAD ran with D3 dispersion. The slab is Rh64, with its lowest 32 atoms held, in a cell of 1.01 nm² by 22.5 Å, with a dipole correction. Its k-mesh is 2×2 shifted for structures and 3×3 shifted for energies, which are extrapolated from a Gaussian smearing of 0.2 eV. Each energy had a search for lower electronic states. rev-vdW-DF2's also tested for a magnet, and the other methods have spin only where it found one. In a bond or a structure the slab's atoms are marked (s) and the layer's (l), and z is from the slab's highest atom under the layer alone. Atoms count as bonded within 1.22 times the sum of their covalent radii plus 0.1 Å, and hollows of different stacking aren't told apart. Wavenumbers are with the slab held still, so by the reduced mass the stretch of a bond to one of its atoms is too low, by up to about half where that atom is much the lighter. The layer is held still too, so the stretch of a heavy atom's bond to one of its light atoms can be several times too low. The layer's copies are spectators, and whatever the equation names is added to them. Every structure has that same count, which stay whole on the slab but are arranged anew, and its energy is taken against the layer alone, as its own search arranged it, which needn't be the lowest way. What is added can squeeze the spectators into the rest of a small cell, which can cost more than on a wide face at this coverage. Only a metal atom that is added, bare or in a complex, may bond to spectators, and not if one of its ligands is their like. Any other bond to one counts as another species, and so as another step. Whether such a layer would form, or last at a process's temperature, isn't tested here. Each reactant and product is at its lowest found, in a cell of its own with the whole layer.", "the_layer_alone_in_rev-vdW-DF2": {"copies_by_their_bonds": {"F to 2 Rh": 6, "F to 1 Rh": 4, "F to 3 Rh": 2}}, "search": "The learned potential PET-MAD began 18 scans and 40 guesses with the bonds half made, tried tops in 112 further arrangements of the spectators, and refined the lowest. DFT tried 3 of its lowest paths, and a lower one may exist. Moves between sites, of the spectators too, are taken to be faster than the step.", "known_errors": ["Against 15 barriers of small molecules on Ru, Rh, Ir and NiAl, derived from measurements (three are those of functionals that match molecular beams, one of them RPBE), the mean absolute error was 0.41 eV (46% of the mean size) in rev-vdW-DF2, 0.50 (55%) in r²SCAN+rVV10, 0.35 (39%) in optB88-vdW and 0.16 (18%) in RPBE. On average rev-vdW-DF2 put the 7 from the gas 0.56 eV (77%) too low, the 5 splittings on the surface 0.29 eV (31%) too low and the 3 recombinations 0.28 eV (22%) too high. In rev-vdW-DF2, 29 differences between them of over 0.2 eV (0.87 on average) were 58% off, and 86% had the right sign. So rev-vdW-DF2 missed our pass mark (0.2 eV and 25%, with differences under 50% off and 85% right in sign). RPBE met it. Trends between faces are barely tested. No measured case had a halogen, a precursor or a large ligand, or was on Mo or a silicide.", "That check is of clean faces. Among spectators only two values were checked, water's binding among O on Ru and CO's barrier to burning among O on Rh (with 0.44 of a layer, against the measured 0.5), and the mean absolute error was 0.18 eV (20% of the mean size) in rev-vdW-DF2, 0.33 (37%) in r²SCAN+rVV10, 0.18 (21%) in optB88-vdW and 0.27 (30%) in RPBE. These are too few for a pass.", "A lower arrangement may exist. A fragment that is no step's reactant has seldom had such a start.", "Of 161 random states and tops on covered faces, a search twice as long from another seed found one lower by over 0.1 eV for 29 (18%), by 1.12 eV at most, and only a higher one for 25. It found one for 1 of the 2 that had none.", "In 14 random cases with no spin in the narrower cells, VASP's r²SCAN+rVV10 gave the saddles' heights over their two ends within 0.008 eV of this program's on average (1.0% of their mean size), and 0.04 eV at worst."], "outcome": "The top is a saddle that was converged on DFT's forces, with a negative curvature along its mode. DFT relaxations from its two sides gave the structures before and after it. Those could stop at 0.05 eV/Å, so either may be a shelf and no true minimum.", "top_above_the_reactants_eV": {"covered": {"rev-vdW-DF2": 3.08, "r²SCAN+rVV10": 2.93, "optB88-vdW": 3.19, "RPBE": 3.64, "range": "0.71 eV, 22% of their mean size (0.26 eV without RPBE)"}, "clean": {"rev-vdW-DF2": 1.1, "r²SCAN+rVV10": 1.14, "optB88-vdW": 1.08, "RPBE": 1.13}}, "top_above_the_free_molecule_eV": {"covered": {"rev-vdW-DF2": 1.86, "r²SCAN+rVV10": 1.5, "optB88-vdW": 1.91, "RPBE": 3.27, "range": "1.77 eV, 83% of their mean size (0.41 eV without RPBE)", "signs": "agree"}, "clean": {"rev-vdW-DF2": -0.03, "r²SCAN+rVV10": -0.25, "optB88-vdW": -0.03, "RPBE": 0.78}}, "top_above_the_products_eV": {"covered": {"rev-vdW-DF2": 2.04, "r²SCAN+rVV10": 1.74, "optB88-vdW": 1.99, "RPBE": 2.34, "range": "0.60 eV, 30% of their mean size (0.30 eV without RPBE)"}, "clean": {"rev-vdW-DF2": 1.43, "r²SCAN+rVV10": 1.58, "optB88-vdW": 1.32, "RPBE": 1.35}}, "reaction_energy_eV": {"covered": {"rev-vdW-DF2": 1.04, "r²SCAN+rVV10": 1.19, "optB88-vdW": 1.2, "RPBE": 1.3, "range": "0.26 eV, 22% of their mean size (0.16 eV without RPBE)", "signs": "agree"}, "clean": {"rev-vdW-DF2": -0.33, "r²SCAN+rVV10": -0.43, "optB88-vdW": -0.24, "RPBE": -0.23}}, "rise_of_the_top_from_the_clean_face_eV": {"rev-vdW-DF2": 1.89, "r²SCAN+rVV10": 1.75, "optB88-vdW": 1.94, "RPBE": 2.49, "range": "0.74 eV, 37% of their mean size (0.19 eV without RPBE)", "signs": "agree"}, "rates": {"about": "By transition-state theory, at kT/h over the highest in free energy of the top and the two sides, with no tunnelling, diffusion or count of equivalent paths. Where two fragments meet, a constant is per site, and is to be multiplied by both coverages. The adsorbate's atoms vibrate harmonically on a rigid slab, with imaginary modes and those under 50 cm⁻¹ raised to that, which understates the entropy of what is loosely bound. They leave out the layer's own vibrations and the entropy of its arrangements.", "°C": [200, 300, 400], "forward": {"rev-vdW-DF2_zero_point_change_to_the_top_eV": -0.07, "rev-vdW-DF2_prefactor_over_the_top_at_300_°C_per_s": "1.2e+12", "log10_rate_constant_per_s": {"rev-vdW-DF2": [-20.0, -14.4, -10.5], "r²SCAN+rVV10": [-18.4, -13.1, -9.3], "optB88-vdW": [-21.2, -15.4, -11.3], "RPBE": [-25.9, -19.3, -14.6], "range": [7.5, 6.2, 5.3], "range_without_RPBE": [2.8, 2.3, 2.0]}}, "backward": {"rev-vdW-DF2_zero_point_change_to_the_top_eV": -0.01, "rev-vdW-DF2_prefactor_over_the_top_at_300_°C_per_s": "9.7e+12", "log10_rate_constant_per_s": {"rev-vdW-DF2": [-8.7, -4.9, -2.2], "r²SCAN+rVV10": [-5.5, -2.2, 0.1], "optB88-vdW": [-8.2, -4.4, -1.8], "RPBE": [-11.8, -7.5, -4.4], "range": [6.3, 5.3, 4.5], "range_without_RPBE": [3.2, 2.7, 2.3]}}, "from_the_gas": {"about": "Of an ideal gas that is trapped at every collision, and then either leaves or takes this step, on 15 sites a nm². It assumes a free way to where the path begins, which may be a ready hole in the layer, so the real chance may be orders of magnitude lower.", "collisions_per_site_and_s_at_10_Pa": [15000.0, 13000.0, 12000.0], "log10_chance_per_collision_if_the_way_in_is_free": {"rev-vdW-DF2": [-24.7, -21.1, -18.6], "r²SCAN+rVV10": [-20.9, -18.0, -15.9], "optB88-vdW": [-25.2, -21.5, -18.9], "RPBE": [-39.8, -33.6, -29.2], "range": [18.9, 15.6, 13.3], "range_without_RPBE": [4.3, 3.5, 3.0]}}}, "in_rev-vdW-DF2": {"apart": {"HCHO*": "O to 1 Rh", "CH2*": "C to 3 Rh", "O*": "O to 3 Rh"}, "along_the_path": {"before": {"eV_against_the_top_on_the_structures_mesh": -1.65, "parting_C1–O4_Å": 1.34, "bonded": "C to 1 Rh; O to 2 Rh"}, "top": {"eV_against_the_top_on_the_structures_mesh": 0.0, "parting_C1–O4_Å": 1.93, "bonded": "C to 2 Rh; O to 3 Rh"}, "after": {"eV_against_the_top_on_the_structures_mesh": -0.84, "parting_C1–O4_Å": 2.54, "bonded": "C to 2 Rh; O to 3 Rh"}}, "at_the_top": {"bonds_to_the_slab_Å": {"C1–Rh(s)": [2.01, 2.3], "O4–Rh(s)": [1.99, 2.0, 2.13]}, "own_bonds_Å": {"C1–H2": 1.1, "C1–H3": 1.1}, "bader_charge_e": -0.41, "bader_charges_e": {"C1": -0.08, "H2": 0.17, "H3": 0.17, "O4": -0.66}, "work_function_eV": {"the_layer_alone": 8.14, "with_it": 7.54}, "wavenumbers_cm-1": "491i 218 264 424 470 513 703 735 1006 1320 2948 3057", "to_the_nearest_spectators_Å": ["H2–F(l) 2.29", "O4–F(l) 2.60", "C1–F(l) 2.62"], "structure_Å": "C1 0.00 0.00 1.79; H2 -0.48 0.83 2.33; H3 0.46 -0.76 2.43; O4 1.79 0.51 1.26; Rh(s) 0.49 1.39 0.03; Rh(s) -0.80 -0.91 0.19; Rh(s) 1.89 -1.04 0.02; Rh(s) 3.24 1.44 0.00; F(l) -1.72 2.62 1.61; F(l) 0.84 2.92 1.57; F(l) -1.70 -1.98 1.66"}}, "run_times": ["a search for a fragment's layers with the learned potential PET-MAD (88 atoms): 1,709 s on 16 vCPUs (AMD EPYC).", "anneals by molecular dynamics, and relaxations with a learned potential, and not DFT (76 atoms): 104 s on one shared H100.", "relaxations with a learned potential, and not DFT (76 atoms): 2 s on one shared H100.", "rev-vdW-DF2 relaxation of a slab in our DFT code, 5 runs (76 atoms): 58 to 164 s each on 16 vCPUs (AMD EPYC, Intel Xeon).", "rev-vdW-DF2 single point on a slab in our DFT code, with a search for lower electronic states, 3 runs (76 to 80 atoms): 21 to 442 s each on 16 vCPUs (AMD EPYC).", "a search for a fragment's poses with the learned potential PET-MAD (68 atoms): 93 s on 16 vCPUs (AMD EPYC).", "a search for a step's saddles with the learned potential PET-MAD, 2 runs (68 to 80 atoms): 934 to 1,671 s each on 16 vCPUs (AMD EPYC).", "a search for a fragment's poses among spectators with the learned potential PET-MAD (80 atoms): 485 s on 16 vCPUs (Intel Xeon).", "rev-vdW-DF2 search for a saddle and its ends in our DFT code, with the learned potential PET-MAD choosing the steps (80 atoms): 1,243 s on 16 vCPUs (Intel Xeon).", "r²SCAN+rVV10 single point on a slab in our DFT code, with a search for lower electronic states, 2 runs (76 to 80 atoms): 120 to 197 s each on 16 vCPUs (AMD EPYC).", "optB88-vdW single point on a slab in our DFT code, with a search for lower electronic states, 2 runs (76 to 80 atoms): 36 to 49 s each on 16 vCPUs (AMD EPYC).", "RPBE single point on a slab in our DFT code, with a search for lower electronic states, 2 runs (76 to 80 atoms): 35 to 41 s each on 16 vCPUs (AMD EPYC).", "rev-vdW-DF2 force constants of an adsorbate by finite differences in our DFT code (80 atoms): 1,274 s on 16 vCPUs (Intel Xeon)."]}